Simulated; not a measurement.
{"formula": "Rb2AsF5", "space_group": "Cmcm", "property": "spin–orbit splittings at the band edges", "method": {"name": "r²SCAN with spin–orbit coupling", "program": "dft", "known_error": "In our tests on 11 semiconductors with no atom heavier than tellurium, r²SCAN's split-off energies were typically 5% under the measured ones (in Carrier and Wei, arXiv:cond-mat/0403409), while its gaps are usually too narrow, and its spin splittings have had only one test against measurement (Sakano et al., arXiv:1205.3005)."}, "notes": ["The bands, and so the gap, were made self-consistent with spin–orbit coupling, with no atom moved.", "The crystal has an inversion, which with time reversal keeps every level twofold, so no band's spins are split.", "Coordinates of k are in the reciprocal axes of the conventional cell.", "The remaining notes are on the crystal's structure and ground state.", "The gap of a halide in r²SCAN is typically 25 to 35% too narrow, by our tests."], "values": {"r²SCAN_gap_without_the_coupling_eV": 5.69, "r²SCAN_gap_with_the_coupling_eV": 5.68, "valence_top_at": "near k = (0.33, 0, 0)", "conduction_bottom_at": "near k = (0, 1, 0.29)", "valence_spin_splitting_meV": 0, "valence_spin_splitting_coefficient_α_eV_Å": 0, "conduction_spin_splitting_meV": 0, "conduction_spin_splitting_coefficient_α_eV_Å": 0}, "structure": {"cell": {"a": 6.168, "b": 13.564, "c": 6.722}, "sites": [["Rb", "4c", 0, 0.0479, 0.25], ["Rb", "4c", 0, 0.7387, 0.25], ["As", "4c", 0, 0.4024, 0.25], ["F", "4c", 0, 0.2705, 0.25], ["F", "16h", 0.2273, 0.3839, 0.0477]], "relaxed_in": "r²SCAN", "starting_structure": "a calculated one, made by putting other elements into a structure from the Materials Project or the Crystallography Open Database and relaxing it with the learned potential PET-OMat"}, "ground_state": {"method": "r²SCAN", "program": "dft", "energy_above_hull_meV_per_atom": 0, "magnetic_order": "none"}, "notes_on_the_results": {"notes": ["Without the coupling, neither edge is a threefold level that lies clear of the other bands, so no split-off energy is given."]}, "run_times": {"this_property": ["r²SCAN+SOC single point with band energies (16 atoms, 36 k-points, with a search for the band edges over many further k-points): 14 s on 16 vCPUs (Intel Xeon)."]}}